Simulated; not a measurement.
{"formula": "RuAl", "space_group": "Pm-3m", "property": "dilute substitutional solute", "of": {"solute": "Ga"}, "method": {"name": "r²SCAN supercell, relaxed in a fixed cell and corrected for its strain", "program": "dft", "known_error": "In pure non-magnetic metals, plain r²SCAN missed 22 measured heats of solution by 0.13 eV on average and up to 0.5, 32 changes of volume by 0.6 Å³ and up to 3.8, with transition metals' the worst, and 18 bindings with a vacancy by 0.07 eV and up to 0.2, and all three heats at saturation were 0.3 to 0.7 eV too high; no compound was checked."}, "notes": ["One atom of Ga took the place of one of Al or Ru in a supercell of 64 atoms that repeats every 10.3 Å, and the atoms were relaxed in the fixed cell. Each of two unlike sites was calculated.", "No site between the atoms was calculated. Each relaxation kept its starting symmetry, so a lower form with less would have been missed. Zero-point motion and the entropy of vibrations are left out.", "In a compound the vacancy that binds most strongly may be a rare one, and the commonest may bind much less, or be repelled."], "structure": {"cell": {"a": 2.982}, "sites": [["Ru", "1a", 0, 0, 0], ["Al", "1b", 0.5, 0.5, 0.5]], "relaxed_in": "r²SCAN", "starting_structure": "a measured one from the Crystallography Open Database"}, "values": {"replaces": "Al", "heat_of_solution_from_its_element_eV": -0.7, "chemical_potential_of_the_replaced_atom_for_that_heat_from_its_element_eV": -1.42, "heat_of_solution_at_saturation_eV": -0.01, "change_of_volume_Å3_per_solute_atom": 0.4, "strongest_binding_with_a_neighbouring_vacancy_eV": 0.15, "that_vacancy_is_of": "Ru"}, "ground_state": {"method": "r²SCAN", "program": "dft", "energy_above_hull_meV_per_atom": 0, "magnetic_order": "none"}, "notes_on_the_results": {"notes": ["Its heat of solution on Al is −0.70 eV, counted from α-Ga (space group Cmce), so dissolving it gives off heat. That is for the growth of the host that favours the solute most, with a chemical potential, counted from the element at 0 K, of −1.42 eV for Al, in equilibrium with elemental Ru. It would be 0.01 eV on Ru, in the growth that favours each. At saturation the heat on Al is −0.01 eV, with chemical potentials, counted from the elements at 0 K, of −0.62 eV for Ga and −1.35 eV for Al, in equilibrium with solid Ru₆GaAl₅ from Alexandria. With little or no cost even then, it may dissolve far beyond the dilute limit, or form a compound that isn't listed.", "Relaxing moves the nearest atoms: 8 Ru by 0.01 Å inwards on average; 6 Al by 0.02 Å outwards on average. By the cell's stress and the host's bulk modulus, each atom of Ga would swell the crystal by 0.4 Å³, or 3% of a mean atom's volume. No moment was put on the solute.", "Its binding energy with a vacancy of Ru at 2.58 Å is 0.15 eV, so they attract. There the Ga moves 0.04 Å towards the empty site. With other neighbours it is 0.06 eV for Al at 2.98 Å. Each is counted from the solute and the vacancy in cells of their own, with every cell corrected for its strain."]}, "run_times": {"this_property": ["Choice of a supercell: 3 s on 16 vCPUs (AMD EPYC).", "r²SCAN single point, 3 runs (2 atoms, 6,912 k-points): 5 to 6 s each on 4 vCPUs (AMD EPYC), summing to 16 s.", "r²SCAN single point, 12 runs: from 15 s (64 atoms, 3×3×3 k-mesh, spin-polarised) to 4.1 min (63 atoms, 6×6×6 k-mesh, spin-polarised) on 16 vCPUs (AMD EPYC), summing to 13 min.", "r²SCAN relaxation in a fixed cell, 14 runs (3×3×3 k-mesh): from 14 s (63 atoms, 4 steps) to 1.9 min (63 atoms, 5 steps) on 16 vCPUs (AMD EPYC), summing to 7.3 min.", "Together these used 5.4 vCPU-hours.", "Its runs, timed or not, include those on the perfect crystal, but not any shared ones behind its elements' energies and its competing phases."]}}